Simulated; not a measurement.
{"formula": "K2Cu2CrTe4", "space_group": "C2/m", "property": "orbital make-up of the electronic states", "method": {"name": "r²SCAN+rVV10, with Löwdin's projections of the states", "program": "our DFT code", "known_error": "In our tests on 61 crystals, our DFT code and VASP agreed within 0.05 eV on a centre and 1 point on a share nine times in ten, but another choice of orbitals often changes a share by 10 to 60% of itself, and typically moves a centre by 0.1 eV, or by 0.3 for an early metal's d and 0.7 for a metal's p."}, "notes": ["Our DFT code projects the states on free atoms' orbitals, made orthogonal by Löwdin's method, and our own script averages over energy, so counts and shares are approximate.", "A shell's centre is the mean energy of the middle 80% of its filled states, over all its element's atoms, and its marks are the means around their 10% and 90% points. Its count includes its share of the bonds, so a formally empty shell has one too.", "Energies are from the Fermi level, and states are counted down to −12 eV, or −17 for K 3p, Cr 3d, Te 5s and Te 5p. A shell may have gaps between its marks, so its centre is a mean and needn't be a level. Weight in a distant band can pull a mark far out, and the centre too.", "Densities of states are of both spins, and are converged to about 5%, except beside narrow peaks and in dips. Those at the Fermi level are averaged over about 0.1 eV, so beside a steep edge they take in its tail.", "The empty d shell of K isn't projected on, though those of Ca, Sr and Ba are. So the other atoms' figures take in part of that weight, and can read up to about a fifth higher than they would beside one of those three.", "The rest of the states lies in shells that aren't named, such as most elements' outer s, or in no orbital, as between the atoms. Most metals' empty p shells aren't projected on, so their neighbours' counts and shares take in part of that weight.", "These states are calculated without spin–orbit coupling, which would split Te 5p.", "The remaining notes are on the crystal's structure and ground state.", "r²SCAN+rVV10 can give a metal moments that are too large, or that the real one lacks, and can choose the wrong order."], "caution": "The crystal's structure or ground state is in some doubt; see the notes after the results.", "structure": {"cell": {"a": 15.423, "b": 4.052, "c": 8.172, "beta": 110.09}, "sites": [["K", "4i", 0.1307, 0, 0.5636], ["Cu", "4i", 0.3057, 0, 0.0131], ["Cr", "2a", 0, 0, 0], ["Te", "4i", 0.1907, 0, 0.1833], ["Te", "4i", 0.4807, 0, 0.2163]], "relaxed_in": "r²SCAN+rVV10", "starting_structure": "a calculated one from the Alexandria database"}, "values": {"filled_shells": {"K 3p": {"electrons_per_atom": 6.0, "centre_eV": -14.42, "lower_mark_eV": -14.5, "upper_mark_eV": -14.3}, "Cu 3d": {"electrons_per_atom": 9.8, "centre_eV": -2.48, "lower_mark_eV": -3.7, "upper_mark_eV": -1.1}, "Cr 3d": {"electrons_per_atom": 4.8, "centre_eV": -2.1, "lower_mark_eV": -3.8, "upper_mark_eV": -1.1}, "Te 5s": {"electrons_per_atom": 1.8, "centre_eV": -11.07, "lower_mark_eV": -11.8, "upper_mark_eV": -8.5}, "Te 5p": {"electrons_per_atom": 4.8, "centre_eV": -2.58, "lower_mark_eV": -4.6, "upper_mark_eV": -0.6}}, "states_at_the_fermi_level_per_eV_per_atom": 0.27, "mean_states_per_eV_per_atom_in_ranges_from_the_fermi_level": {"−1.5 to 0 eV": 0.76, "−0.3 to 0 eV": 0.35, "0 to 0.3 eV": 0.22, "0 to 1.5 eV": 0.21}, "shares_at_the_fermi_level_percent": {"Te 5p": 71, "Cu 3d": 20, "Cr 3d": 3, "Te 5s": 1, "the rest": 5}, "states_at_the_fermi_level_per_eV_per_atom_of_its_element": {"Cu 3d": 0.25, "Cr 3d": 0.075, "Te 5s": 0.004, "Te 5p": 0.43}}, "ground_state": {"method": "r²SCAN+rVV10", "program": "our DFT code", "energy_above_hull_meV_per_atom": 5, "magnetic_order": "antiferromagnetic", "kind_of_order_is_decided_in_this_method": false}, "notes_on_the_results": {"notes": ["Within 1.5 eV of the Fermi level the density of states, per eV and atom and averaged over about 0.1 eV, is highest (1.11) at the lower end of that range. Within 1.5 eV of the Fermi level it is lowest (0.034) at +0.85 eV.", "The remaining notes are on the crystal's structure and ground state.", "The magnetic order is undecided, since the lowest states are too close to rank with confidence."]}, "run_times": {"this_property": ["Our DFT code, r²SCAN+rVV10 single point with density of states (18 atoms, 9×9×9 k-mesh, 17×17×17 k-mesh for the density of states, spin-polarised): 20 min on 16 vCPUs (Intel Xeon)."]}}